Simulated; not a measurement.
{"formula": "Cd2TeSe", "space_group": "I-42d", "property": "point defect", "of": {"defect": "F on Te's site"}, "method": {"name": "HSE06 supercell at one k-point, with the atoms held where r²SCAN+rVV10 left them after a search in PBEsol, and corrected for its size", "program": "VASP 6.6.1, with our DFT code for the band gap and the permittivities, and pydefect 0.10.1 for the correction", "known_error": "Twenty donors' levels were 0.13 eV from measured ones on average, but the eight deeper than 0.1 eV were 0.3 off and the worst 1.2."}, "notes": ["Charges from +1 to −1 were calculated, in a supercell of 48 atoms whose images lie 11.8 Å apart. There, at one mean-value k-point, away from Γ, VASP relaxed nine defect structures with PBEsol, and then, with r²SCAN+rVV10, the best at each charge that the defect held. A relaxation stops, often at its first step in the second functional, once it is predicted to gain under 4 meV more in the first or 8 meV in the second, and that gain is counted. One that runs out of steps may have up to 50 meV left. The size correction (after Kumagai and Oba) uses a static permittivity of 10.3.", "Only the nearest neighbours are listed, so longer bonds may be left out.", "A shallow level's depth isn't the hybrid's own, since the model takes its mass and permittivity from the study in r²SCAN.", "The remaining notes are on the crystal's structure and ground state.", "Without spin–orbit coupling, a narrow gap in r²SCAN+rVV10 of a compound of Sb, Te, Hg or Tl can be too wide as well as too narrow.", "With spin–orbit coupling a gap in r²SCAN+rVV10 is usually too narrow, so it needn't be nearer the real one than the gap without."], "structure": {"cell": {"a": 6.308, "c": 12.609}, "sites": [["Cd", "8d", 0.2721, 0.25, 0.125], ["Te", "4a", 0, 0, 0], ["Se", "4b", 0, 0, 0.5]], "relaxed_in": "r²SCAN+rVV10", "starting_structure": "a calculated one from the Alexandria database"}, "values": {"host_band_gap_eV": 1.47, "stable_charges": [1, 0], "transition_levels": [{"charges": "+1/0", "above_valence_band_eV": 1.45, "below_conduction_band_eV": 0.01, "kind": "shallow donor"}]}, "ground_state": {"method": "r²SCAN+rVV10", "program": "our DFT code", "energy_above_hull_meV_per_atom": 7, "magnetic_order": "none"}, "notes_on_the_results": {"notes": ["VASP then ran HSE06 on three of the defect's structures and on the perfect cell, with the atoms held. Those are the states that were stable in r²SCAN or might become so, and the hybrid hasn't tested any other charge. The valence-band top is the perfect cell's highest level, moved by r²SCAN's step from its k-point to the true top, and the gap of 1.5 eV is HSE06's by our DFT code. These values leave out spin–orbit coupling, which narrows the ground state's gap by 0.19 eV.", "As the Fermi level rises through the gap, the defect's charge goes from +1 to 0. (+1/0) is shallow: no deeper state of its electron was found, and a hydrogen-like model with a calculated band mass of 0.11 free-electron masses binds it by roughly 0.014 eV. No negative state was found to be stable in the gap (though the crossing (+1/−1) lies only 0.05 eV inside the conduction band).", "Counting from the valence-band top, the study from r²SCAN+rVV10's energies, in the same gap, has (+1/−1) at 1.29 eV.", "At a charge of +1, it has 3 Cd at 2.30 to 2.74 Å, where Te had 4 Cd at 2.81 Å (of which 1 Cd is now 4.09 Å away), and lies 0.7 Å off the site."]}, "run_times": {"this_property": ["Our DFT code, r²SCAN single point, 2 runs (8 atoms): 8 s (36 k-points) and 12 s (147 k-points) on 4 vCPUs (AMD EPYC).", "Our DFT code, r²SCAN single point with band energies, 3 runs (8 atoms): from 8 s (75 k-points, bands at 4 k-points) to 13 s (36 k-points, bands at 39 k-points) on 4 vCPUs (AMD EPYC), summing to 30 s.", "Our DFT code, HSE06 single point (8 atoms, 75 k-points): 37 s on 16 vCPUs (AMD EPYC).", "Our DFT code, r²SCAN DFPT Γ-point phonons, permittivity and Born charges with their ground state (8 atoms, 5×5×5 k-mesh, 7×7×7 k-mesh for the density and further k-points of its own for the field's response): 2.1 min on 16 vCPUs (AMD EPYC).", "pydefect, finite-size charge corrections, 10 runs: 2 to 3 s each on 4 vCPUs, summing to 21 s.", "Its runs, timed or not, include those on the perfect crystal, and the semilocal search for the defect's structures."]}}